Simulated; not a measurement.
{"material": "amorphous Sr₀.₇Si₀.₃O₁.₃ on 4H-SiC", "family": "amorphous insulators on GaN and silicon carbide", "design": {"channel": "4H-SiC", "host": "Sr", "guest": "Si", "share": 0.3, "nitrogen": 0}, "what": "one periodic stack of amorphous Sr₀.₇Si₀.₃O₁.₃ and 4H-SiC(0001), with two interfaces", "formula": "Sr30C120H24O68Si133", "method": "Quenched from the melt with the learned potential PET-MAD, and partly relaxed in r²SCAN with the channel's inner planes held. The barriers use this stack's line-up, HSE06 edges for the channel, and dielectric-dependent PBE0 edges for the vibrating glass. The channel is two mirrored halves, whose backs are capped with hydrogen and face each other across a gap.", "check_against_measurements": {"summary": "Barriers for holes were compared with 18 photoemission values from three groups, mostly of simple oxides on GaN. A change of insulator within one group's values was 0.63 eV off, against 1.03 eV for predicting no change, but among the metal oxides alone it was hardly better than predicting no change. Barriers for electrons failed the same check (1.6 eV off, no better than no change), and oxynitrides, the interface's own dipole and the other properties are unchecked.", "properties": {"barrier for holes": {"bar": "missed, with an error in a change of 0.63 eV, where 0.5 was allowed and predicting no change gives 1.03", "least_change_taken_as_resolved": "0.65 eV"}}, "failed": {"barrier for electrons": "an error in a change of 1.63 eV, against a bar of 0.50 and 1.60 for predicting no change"}}, "known_limit": "Against 12 measured cases on GaN and SiC, ten of this method's conduction edges were within about 0.8 eV, as often high as low. MgO's was about 3 eV too low, and that of an oxide of Al and Ti 1.5 eV too high. So a change in the barrier for electrons between insulators was no better than predicting none.", "caveats": ["By our own rule, a cell is partly crystallised if its cations' strongest Bragg peak is over half a perfect crystal's. Glassy ones have 0.15 to 0.4 of it, and some lie between.", "The hybrid's gaps of these glasses can miss those of real films by about 2 eV either way. Silica's is 9.9 eV against a measured 8.9 (Afanas'ev and Stesmans, 2000), and MgO's barriers on GaN are 2.3 eV for holes and 0.1 for electrons, against a measured 1.2 and 2.8 (Supardan and colleagues, 2019)."], "quench_ps": 13.8, "partly_crystallised": false, "strongest_bragg_peak_of_the_cations": 0.181, "barriers_ev": {"electrons": 1.722, "holes": 0.909}, "r2scan_gap_at_one_k_point_ev": 1.857, "largest_force_left_ev_angstrom": 0.133, "structure_from_learned_potential": {"lattice_angstrom": [[9.228, 5.328, 0.0], [-9.228, 5.328, 0.0], [0.0, 0.0, 49.349]], "sites_fractional": [["Si", 0.0007, 0.5037, 0.5526], ["Si", 0.1668, 0.8345, 0.5546], ["Si", 0.0003, 0.0004, 0.5526], ["Si", 0.1675, 0.3349, 0.554], ["Si", 0.3334, 0.6653, 0.5541], ["Si", 0.3315, 0.1685, 0.5573], ["Si", 0.4972, 0.498, 0.5543], ["Si", 0.6681, 0.8343, 0.5539], ["Si", 0.4992, 0.0028, 0.5599], ["Si", 0.6703, 0.3363, 0.5566], ["Si", 0.8363, 0.6665, 0.5546], ["Si", 0.8324, 0.1621, 0.5536], ["C", 0.1695, 0.6695, 0.5417], ["C", 0.3346, 0.0017, 0.5444], ["C", 0.1665, 0.1681, 0.5423], ["C", 0.3331, 0.4998, 0.541], ["C", 0.5003, 0.8363, 0.5441], ["C", 0.5006, 0.3328, 0.5433], ["C", 0.6672, 0.6658, 0.5434], ["C", 0.8329, 0.9984, 0.5406], ["C", 0.6656, 0.1653, 0.5441], ["C", 0.8333, 0.5009, 0.5414], ["C", 0.0008, 0.8338, 0.5417], ["C", 0.9987, 0.3331, 0.5428], ["Si", 0.1675, 0.6676, 0.5037], ["Si", 0.3343, 0.0006, 0.5052], ["Si", 0.1673, 0.1672, 0.5041], ["Si", 0.3333, 0.4997, 0.5035], ["Si", 0.5, 0.8348, 0.5048], ["Si", 0.4999, 0.3329, 0.5048], ["Si", 0.6668, 0.6662, 0.5043], ["Si", 0.833, 0.9997, 0.5032], ["Si", 0.6654, 0.1658, 0.505], ["Si", 0.8327, 0.4999, 0.5037], ["Si", 0.0003, 0.8332, 0.5037], ["Si", 0.9996, 0.3331, 0.5039], ["C", 0.1667, 0.5, 0.4916], ["C", 0.3333, 0.8333, 0.4916], ["C", 0.1667, 1.0, 0.4916], ["C", 0.3333, 0.3333, 0.4916], ["C", 0.5, 0.6667, 0.4916], ["C", 0.5, 0.1667, 0.4916], ["C", 0.6667, 0.5, 0.4916], ["C", 0.8333, 0.8333, 0.4916], ["C", 0.6667, 1.0, 0.4916], ["C", 0.8333, 0.3333, 0.4916], ["C", 0.0, 0.6667, 0.4916], ["C", 0.0, 0.1667, 0.4916], ["Si", 0.1667, 0.5, 0.4533], ["Si", 0.3333, 0.8333, 0.4533], ["Si", 0.1667, 1.0, 0.4533], ["Si", 0.3333, 0.3333, 0.4533], ["Si", 0.5, 0.6667, 0.4533], ["Si", 0.5, 0.1667, 0.4533], ["Si", 0.6667, 0.5, 0.4533], ["Si", 0.8333, 0.8333, 0.4533], ["Si", 0.6667, 1.0, 0.4533], ["Si", 0.8333, 0.3333, 0.4533], ["Si", 0.0, 0.6667, 0.4533], ["Si", 0.0, 0.1667, 0.4533], ["C", 0.1667, 0.6667, 0.4405], ["C", 0.3333, 0.0, 0.4405], ["C", 0.1667, 0.1667, 0.4405], ["C", 0.3333, 0.5, 0.4405], ["C", 0.5, 0.8333, 0.4405], ["C", 0.5, 0.3333, 0.4405], ["C", 0.6667, 0.6667, 0.4405], ["C", 0.8333, 0.0, 0.4405], ["C", 0.6667, 0.1667, 0.4405], ["C", 0.8333, 0.5, 0.4405], ["C", 0.0, 0.8333, 0.4405], ["C", 0.0, 0.3333, 0.4405], ["Si", 0.1667, 0.6667, 0.4022], ["Si", 0.3333, 0.0, 0.4022], ["Si", 0.1667, 0.1667, 0.4022], ["Si", 0.3333, 0.5, 0.4022], ["Si", 0.5, 0.8333, 0.4022], ["Si", 0.5, 0.3333, 0.4022], ["Si", 0.6667, 0.6667, 0.4022], ["Si", 0.8333, 0.0, 0.4022], ["Si", 0.6667, 0.1667, 0.4022], ["Si", 0.8333, 0.5, 0.4022], ["Si", 0.0, 0.8333, 0.4022], ["Si", 0.0, 0.3333, 0.4022], ["C", 1.0, 0.5, 0.3896], ["C", 0.1667, 0.8333, 0.3896], ["C", 0.0, 0.0, 0.3896], ["C", 0.1667, 0.3333, 0.3896], ["C", 0.3333, 0.6667, 0.3896], ["C", 0.3333, 0.1667, 0.3896], ["C", 0.5, 0.5, 0.3896], ["C", 0.6667, 0.8333, 0.3896], ["C", 0.5, 1.0, 0.3896], ["C", 0.6667, 0.3333, 0.3896], ["C", 0.8333, 0.6667, 0.3896], ["C", 0.8333, 0.1667, 0.3896], ["Si", 1.0, 0.5, 0.3512], ["Si", 0.1667, 0.8333, 0.3512], ["Si", 0.0, 0.0, 0.3512], ["Si", 0.1667, 0.3333, 0.3512], ["Si", 0.3333, 0.6667, 0.3512], ["Si", 0.3333, 0.1667, 0.3512], ["Si", 0.5, 0.5, 0.3512], ["Si", 0.6667, 0.8333, 0.3512], ["Si", 0.5, 1.0, 0.3512], ["Si", 0.6667, 0.3333, 0.3512], ["Si", 0.8333, 0.6667, 0.3512], ["Si", 0.8333, 0.1667, 0.3512], ["C", 0.1667, 0.6667, 0.3384], ["C", 0.3333, 0.0, 0.3384], ["C", 0.1667, 0.1667, 0.3384], ["C", 0.3333, 0.5, 0.3384], ["C", 0.5, 0.8333, 0.3384], ["C", 0.5, 0.3333, 0.3384], ["C", 0.6667, 0.6667, 0.3384], ["C", 0.8333, 0.0, 0.3384], ["C", 0.6667, 0.1667, 0.3384], ["C", 0.8333, 0.5, 0.3384], ["C", 0.0, 0.8333, 0.3384], ["C", 0.0, 0.3333, 0.3384], ["H", 0.1667, 0.6667, 0.3168], ["H", 0.3333, 0.0, 0.3168], ["H", 0.1667, 0.1667, 0.3168], ["H", 0.3333, 0.5, 0.3168], ["H", 0.5, 0.8333, 0.3168], ["H", 0.5, 0.3333, 0.3168], ["H", 0.6667, 0.6667, 0.3168], ["H", 0.8333, 0.0, 0.3168], ["H", 0.6667, 0.1667, 0.3168], ["H", 0.8333, 0.5, 0.3168], ["H", 0.0, 0.8333, 0.3168], ["H", 0.0, 0.3333, 0.3168], ["Si", 0.999, 0.4981, 0.9981], ["Si", 0.1707, 0.8397, 0.9986], ["Si", 0.0028, 0.0018, 0.0017], ["Si", 0.1651, 0.3314, 0.9968], ["Si", 0.3352, 0.6681, 0.9968], ["Si", 0.339, 0.1703, 0.9977], ["Si", 0.5005, 0.502, 0.0026], ["Si", 0.6684, 0.8348, 0.0019], ["Si", 0.5015, 0.0016, 0.9976], ["Si", 0.6695, 0.3403, 0.002], ["Si", 0.8358, 0.6693, 0.001], ["Si", 0.8354, 0.1675, 0.0012], ["C", 0.1682, 0.6681, 0.0106], ["C", 0.3376, 0.0036, 0.0119], ["C", 0.1702, 0.1686, 0.0116], ["C", 0.3314, 0.5004, 0.0113], ["C", 0.5003, 0.8342, 0.0116], ["C", 0.5008, 0.3352, 0.0136], ["C", 0.6691, 0.6692, 0.0137], ["C", 0.8349, 0.0012, 0.014], ["C", 0.6681, 0.1697, 0.0116], ["C", 0.8372, 0.5041, 0.0133], ["C", 0.0016, 0.8347, 0.0126], ["C", 0.0015, 0.3338, 0.0121], ["Si", 0.1673, 0.6669, 0.0499], ["Si", 0.3342, 0.0006, 0.0503], ["Si", 0.1678, 0.1675, 0.0504], ["Si", 0.332, 0.5, 0.0504], ["Si", 0.499, 0.8331, 0.0505], ["Si", 0.4994, 0.3328, 0.0515], ["Si", 0.6672, 0.6672, 0.0518], ["Si", 0.8338, 0.0004, 0.0518], ["Si", 0.6665, 0.1669, 0.0508], ["Si", 0.8346, 0.5009, 0.0514], ["Si", 0.0005, 0.8334, 0.0512], ["Si", 0.0008, 0.3337, 0.0506], ["C", 0.1667, 0.5, 0.0637], ["C", 0.3333, 0.8333, 0.0637], ["C", 0.1667, 1.0, 0.0637], ["C", 0.3333, 0.3333, 0.0637], ["C", 0.5, 0.6667, 0.0637], ["C", 0.5, 0.1667, 0.0637], ["C", 0.6667, 0.5, 0.0637], ["C", 0.8333, 0.8333, 0.0637], ["C", 0.6667, 1.0, 0.0637], ["C", 0.8333, 0.3333, 0.0637], ["C", 0.0, 0.6667, 0.0637], ["C", 0.0, 0.1667, 0.0637], ["Si", 0.1667, 0.5, 0.102], ["Si", 0.3333, 0.8333, 0.102], ["Si", 0.1667, 1.0, 0.102], ["Si", 0.3333, 0.3333, 0.102], ["Si", 0.5, 0.6667, 0.102], ["Si", 0.5, 0.1667, 0.102], ["Si", 0.6667, 0.5, 0.102], ["Si", 0.8333, 0.8333, 0.102], ["Si", 0.6667, 1.0, 0.102], ["Si", 0.8333, 0.3333, 0.102], ["Si", 0.0, 0.6667, 0.102], ["Si", 0.0, 0.1667, 0.102], ["C", 0.1667, 0.6667, 0.1148], ["C", 0.3333, 0.0, 0.1148], ["C", 0.1667, 0.1667, 0.1148], ["C", 0.3333, 0.5, 0.1148], ["C", 0.5, 0.8333, 0.1148], ["C", 0.5, 0.3333, 0.1148], ["C", 0.6667, 0.6667, 0.1148], ["C", 0.8333, 0.0, 0.1148], ["C", 0.6667, 0.1667, 0.1148], ["C", 0.8333, 0.5, 0.1148], ["C", 0.0, 0.8333, 0.1148], ["C", 0.0, 0.3333, 0.1148], ["Si", 0.1667, 0.6667, 0.1531], ["Si", 0.3333, 0.0, 0.1531], ["Si", 0.1667, 0.1667, 0.1531], ["Si", 0.3333, 0.5, 0.1531], ["Si", 0.5, 0.8333, 0.1531], ["Si", 0.5, 0.3333, 0.1531], ["Si", 0.6667, 0.6667, 0.1531], ["Si", 0.8333, 0.0, 0.1531], ["Si", 0.6667, 0.1667, 0.1531], ["Si", 0.8333, 0.5, 0.1531], ["Si", 0.0, 0.8333, 0.1531], ["Si", 0.0, 0.3333, 0.1531], ["C", 1.0, 0.5, 0.1657], ["C", 0.1667, 0.8333, 0.1657], ["C", 0.0, 0.0, 0.1657], ["C", 0.1667, 0.3333, 0.1657], ["C", 0.3333, 0.6667, 0.1657], ["C", 0.3333, 0.1667, 0.1657], ["C", 0.5, 0.5, 0.1657], ["C", 0.6667, 0.8333, 0.1657], ["C", 0.5, 1.0, 0.1657], ["C", 0.6667, 0.3333, 0.1657], ["C", 0.8333, 0.6667, 0.1657], ["C", 0.8333, 0.1667, 0.1657], ["Si", 1.0, 0.5, 0.2041], ["Si", 0.1667, 0.8333, 0.2041], ["Si", 0.0, 0.0, 0.2041], ["Si", 0.1667, 0.3333, 0.2041], ["Si", 0.3333, 0.6667, 0.2041], ["Si", 0.3333, 0.1667, 0.2041], ["Si", 0.5, 0.5, 0.2041], ["Si", 0.6667, 0.8333, 0.2041], ["Si", 0.5, 1.0, 0.2041], ["Si", 0.6667, 0.3333, 0.2041], ["Si", 0.8333, 0.6667, 0.2041], ["Si", 0.8333, 0.1667, 0.2041], ["C", 0.1667, 0.6667, 0.2169], ["C", 0.3333, 0.0, 0.2169], ["C", 0.1667, 0.1667, 0.2169], ["C", 0.3333, 0.5, 0.2169], ["C", 0.5, 0.8333, 0.2169], ["C", 0.5, 0.3333, 0.2169], ["C", 0.6667, 0.6667, 0.2169], ["C", 0.8333, 0.0, 0.2169], ["C", 0.6667, 0.1667, 0.2169], ["C", 0.8333, 0.5, 0.2169], ["C", 0.0, 0.8333, 0.2169], ["C", 0.0, 0.3333, 0.2169], ["H", 0.1667, 0.6667, 0.2385], ["H", 0.3333, 0.0, 0.2385], ["H", 0.1667, 0.1667, 0.2385], ["H", 0.3333, 0.5, 0.2385], ["H", 0.5, 0.8333, 0.2385], ["H", 0.5, 0.3333, 0.2385], ["H", 0.6667, 0.6667, 0.2385], ["H", 0.8333, 0.0, 0.2385], ["H", 0.6667, 0.1667, 0.2385], ["H", 0.8333, 0.5, 0.2385], ["H", 0.0, 0.8333, 0.2385], ["H", 0.0, 0.3333, 0.2385], ["O", 0.1751, 0.6894, 0.842], ["O", 0.2444, 0.6936, 0.7886], ["Sr", 0.1712, 0.0216, 0.933], ["O", 0.3772, 0.0635, 0.639], ["Sr", 0.7893, 0.7404, 0.9046], ["O", 0.9824, 0.4827, 0.9656], ["Si", 0.5275, 0.0649, 0.7408], ["Sr", 0.0379, 0.4742, 0.806], ["Sr", 0.3086, 0.0949, 0.7813], ["O", 0.9835, 0.9974, 0.5861], ["Sr", 0.1476, 0.0184, 0.6251], ["Si", 0.8411, 0.9931, 0.6002], ["O", 0.776, 0.0003, 0.8284], ["O", 0.6941, 0.8533, 0.5873], ["O", 0.5241, 0.6889, 0.8979], ["Sr", 0.6128, 0.9984, 0.7969], ["Sr", 0.8063, 0.3809, 0.7541], ["O", 0.9879, 0.6666, 0.7407], ["O", 0.0315, 0.3572, 0.6542], ["Sr", 0.2091, 0.6275, 0.6567], ["O", 0.3746, 0.1237, 0.8994], ["Sr", 0.3451, 0.4794, 0.9335], ["O", 0.5242, 0.5212, 0.7066], ["O", 0.4312, 0.421, 0.8512], ["O", 0.4745, 0.5002, 0.5877], ["O", 0.9463, 0.2811, 0.7744], ["Si", 0.8387, 0.9968, 0.9561], ["O", 0.4527, 0.8586, 0.6402], ["O", 0.0057, 0.5259, 0.5856], ["O", 0.1567, 0.5057, 0.9051], ["Si", 0.6662, 0.5107, 0.9565], ["Sr", 0.8977, 0.7577, 0.776], ["O", 0.0109, 0.8395, 0.6975], ["O", 0.6927, 0.851, 0.9678], ["Sr", 0.2597, 0.734, 0.7391], ["O", 0.5716, 0.1688, 0.7682], ["O", 0.3526, 0.9444, 0.8171], ["O", 0.138, 0.166, 0.6622], ["O", 0.1809, 0.3562, 0.5875], ["Si", 0.6531, 0.5401, 0.6857], ["O", 0.8599, 0.6688, 0.5879], ["O", 0.5243, 0.5127, 0.9692], ["O", 0.0541, 0.7993, 0.9012], ["O", 0.2017, 0.3891, 0.8252], ["O", 0.2988, 0.2773, 0.7239], ["Sr", 0.9622, 0.5704, 0.8758], ["Si", 0.0992, 0.2851, 0.6748], ["O", 0.7632, 0.6046, 0.8626], ["Sr", 0.791, 0.3093, 0.6824], ["O", 0.9691, 0.1991, 0.6974], ["Si", 0.3253, 0.4969, 0.6003], ["Sr", 0.8837, 0.9443, 0.681], ["Sr", 0.418, 0.5778, 0.7845], ["O", 0.7748, 0.3372, 0.9006], ["O", 0.1417, 0.8142, 0.5881], ["Sr", 0.5528, 0.1917, 0.934], ["Sr", 0.6622, 0.7678, 0.8429], ["O", 0.512, 0.0042, 0.9648], ["Sr", 0.5123, 0.3217, 0.6227], ["Si", 0.002, 0.6643, 0.6006], ["O", 0.0542, 0.018, 0.7743], ["Sr", 0.3702, 0.1458, 0.694], ["O", 0.3449, 0.671, 0.9633], ["Si", 0.3095, 0.3204, 0.8289], ["Si", 0.3009, 0.7728, 0.8184], ["O", 0.3538, 0.1821, 0.9651], ["Sr", 0.585, 0.7389, 0.6332], ["Sr", 0.9993, 0.1312, 0.8111], ["O", 0.3544, 0.0029, 0.734], ["O", 0.6363, 0.4971, 0.9251], ["Sr", 0.9461, 0.3109, 0.9274], ["O", 0.3485, 0.5129, 0.6316], ["O", 0.3937, 0.3412, 0.7998], ["O", 0.6218, 0.1739, 0.7156], ["O", 0.6515, 0.1537, 0.638], ["O", 0.8423, 0.1375, 0.5871], ["O", 0.7981, 0.5536, 0.7018], ["Sr", 0.2374, 0.9681, 0.8627], ["O", 0.8328, 0.1397, 0.9674], ["O", 0.6993, 0.6856, 0.6684], ["Sr", 0.5756, 0.3714, 0.8827], ["O", 0.4978, 0.0061, 0.593], ["O", 0.4381, 0.7488, 0.8255], ["O", 0.2177, 0.148, 0.8355], ["O", 0.5445, 0.9249, 0.7475], ["Sr", 0.8731, 0.3265, 0.6179], ["Sr", 0.3149, 0.5705, 0.8661], ["O", 0.9817, 0.9963, 0.9677], ["O", 0.1581, 0.3258, 0.9641], ["O", 0.8139, 0.655, 0.9668], ["O", 0.6716, 0.3697, 0.9686], ["O", 0.0096, 0.6428, 0.6317], ["O", 0.3189, 0.1712, 0.5894], ["O", 0.6857, 0.3476, 0.5888], ["O", 0.8442, 0.9735, 0.6316], ["O", 0.3226, 0.5336, 0.7375], ["O", 0.1659, 0.8555, 0.9663], ["Si", 0.351, 0.4419, 0.7149], ["O", 0.8527, 0.518, 0.7935], ["Sr", 0.6509, 0.4725, 0.8176], ["Sr", 0.5325, 0.8481, 0.9313], ["Sr", 0.0573, 0.1963, 0.7439], ["O", 0.3306, 0.6426, 0.5872], ["O", 0.8303, 0.9924, 0.924], ["O", 0.2487, 0.428, 0.6877], ["Sr", 0.1316, 0.6729, 0.9368], ["Si", 0.9758, 0.6823, 0.7082], ["Si", 0.4948, 0.0169, 0.629], ["O", 0.595, 0.3889, 0.6689], ["O", 0.0778, 0.6243, 0.6952], ["O", 0.6626, 0.6749, 0.7977]]}, "structure_after_r2scan": {"lattice_angstrom": [[9.228, 5.328, 0.0], [-9.228, 5.328, 0.0], [0.0, 0.0, 49.349]], "sites_fractional": [["Si", 0.9998, 0.5016, 0.5532], ["Si", 0.1658, 0.8324, 0.555], ["Si", 0.9992, 0.9985, 0.553], ["Si", 0.1661, 0.3325, 0.5543], ["Si", 0.3323, 0.663, 0.5545], ["Si", 0.3303, 0.166, 0.5575], ["Si", 0.4964, 0.4963, 0.5548], ["Si", 0.6665, 0.8319, 0.5541], ["Si", 0.4979, 0.9993, 0.5598], ["Si", 0.6694, 0.334, 0.557], ["Si", 0.8356, 0.6647, 0.555], ["Si", 0.8312, 0.1599, 0.5543], ["C", 0.1685, 0.6674, 0.542], ["C", 0.3337, 0.9996, 0.5445], ["C", 0.1654, 0.1661, 0.5425], ["C", 0.3324, 0.4979, 0.5412], ["C", 0.499, 0.8335, 0.5441], ["C", 0.4999, 0.3314, 0.5437], ["C", 0.6663, 0.6639, 0.5436], ["C", 0.8319, 0.9968, 0.5409], ["C", 0.6648, 0.1632, 0.5443], ["C", 0.8326, 0.4991, 0.5417], ["C", 0.0001, 0.8325, 0.5419], ["C", 0.9976, 0.3312, 0.5431], ["Si", 0.1674, 0.6673, 0.504], ["Si", 0.334, 0.0001, 0.5053], ["Si", 0.167, 0.1668, 0.5042], ["Si", 0.3332, 0.4993, 0.5037], ["Si", 0.4996, 0.8341, 0.5049], ["Si", 0.4999, 0.3326, 0.505], ["Si", 0.6667, 0.6657, 0.5045], ["Si", 0.8328, 0.9995, 0.5034], ["Si", 0.6654, 0.1655, 0.5052], ["Si", 0.8326, 0.4996, 0.504], ["Si", 0.0002, 0.8331, 0.5039], ["Si", 0.9992, 0.3328, 0.5042], ["C", 0.1667, 0.5, 0.4916], ["C", 0.3333, 0.8333, 0.4916], ["C", 0.1667, 1.0, 0.4916], ["C", 0.3333, 0.3333, 0.4916], ["C", 0.5, 0.6667, 0.4916], ["C", 0.5, 0.1667, 0.4916], ["C", 0.6667, 0.5, 0.4916], ["C", 0.8333, 0.8333, 0.4916], ["C", 0.6667, 1.0, 0.4916], ["C", 0.8333, 0.3333, 0.4916], ["C", 0.0, 0.6667, 0.4916], ["C", 0.0, 0.1667, 0.4916], ["Si", 0.1667, 0.5, 0.4533], ["Si", 0.3333, 0.8333, 0.4533], ["Si", 0.1667, 1.0, 0.4533], ["Si", 0.3333, 0.3333, 0.4533], ["Si", 0.5, 0.6667, 0.4533], ["Si", 0.5, 0.1667, 0.4533], ["Si", 0.6667, 0.5, 0.4533], ["Si", 0.8333, 0.8333, 0.4533], ["Si", 0.6667, 1.0, 0.4533], ["Si", 0.8333, 0.3333, 0.4533], ["Si", 0.0, 0.6667, 0.4533], ["Si", 0.0, 0.1667, 0.4533], ["C", 0.1667, 0.6667, 0.4405], ["C", 0.3333, 0.0, 0.4405], ["C", 0.1667, 0.1667, 0.4405], ["C", 0.3333, 0.5, 0.4405], ["C", 0.5, 0.8333, 0.4405], ["C", 0.5, 0.3333, 0.4405], ["C", 0.6667, 0.6667, 0.4405], ["C", 0.8333, 0.0, 0.4405], ["C", 0.6667, 0.1667, 0.4405], ["C", 0.8333, 0.5, 0.4405], ["C", 0.0, 0.8333, 0.4405], ["C", 0.0, 0.3333, 0.4405], ["Si", 0.1667, 0.6667, 0.4022], ["Si", 0.3333, 0.0, 0.4022], ["Si", 0.1667, 0.1667, 0.4022], ["Si", 0.3333, 0.5, 0.4022], ["Si", 0.5, 0.8333, 0.4022], ["Si", 0.5, 0.3333, 0.4022], ["Si", 0.6667, 0.6667, 0.4022], ["Si", 0.8333, 0.0, 0.4022], ["Si", 0.6667, 0.1667, 0.4022], ["Si", 0.8333, 0.5, 0.4022], ["Si", 0.0, 0.8333, 0.4022], ["Si", 0.0, 0.3333, 0.4022], ["C", 1.0, 0.5, 0.3896], ["C", 0.1667, 0.8333, 0.3896], ["C", 0.0, 0.0, 0.3896], ["C", 0.1667, 0.3333, 0.3896], ["C", 0.3333, 0.6667, 0.3896], ["C", 0.3333, 0.1667, 0.3896], ["C", 0.5, 0.5, 0.3896], ["C", 0.6667, 0.8333, 0.3896], ["C", 0.5, 1.0, 0.3896], ["C", 0.6667, 0.3333, 0.3896], ["C", 0.8333, 0.6667, 0.3896], ["C", 0.8333, 0.1667, 0.3896], ["Si", 1.0, 0.5, 0.3512], ["Si", 0.1667, 0.8333, 0.3512], ["Si", 0.0, 0.0, 0.3512], ["Si", 0.1667, 0.3333, 0.3512], ["Si", 0.3333, 0.6667, 0.3512], ["Si", 0.3333, 0.1667, 0.3512], ["Si", 0.5, 0.5, 0.3512], ["Si", 0.6667, 0.8333, 0.3512], ["Si", 0.5, 1.0, 0.3512], ["Si", 0.6667, 0.3333, 0.3512], ["Si", 0.8333, 0.6667, 0.3512], ["Si", 0.8333, 0.1667, 0.3512], ["C", 0.1667, 0.6667, 0.3384], ["C", 0.3333, 0.0, 0.3384], ["C", 0.1667, 0.1667, 0.3384], ["C", 0.3333, 0.5, 0.3384], ["C", 0.5, 0.8333, 0.3384], ["C", 0.5, 0.3333, 0.3384], ["C", 0.6667, 0.6667, 0.3384], ["C", 0.8333, 0.0, 0.3384], ["C", 0.6667, 0.1667, 0.3384], ["C", 0.8333, 0.5, 0.3384], ["C", 0.0, 0.8333, 0.3384], ["C", 0.0, 0.3333, 0.3384], ["H", 0.1667, 0.6667, 0.3168], ["H", 0.3333, 0.0, 0.3168], ["H", 0.1667, 0.1667, 0.3168], ["H", 0.3333, 0.5, 0.3168], ["H", 0.5, 0.8333, 0.3168], ["H", 0.5, 0.3333, 0.3168], ["H", 0.6667, 0.6667, 0.3168], ["H", 0.8333, 0.0, 0.3168], ["H", 0.6667, 0.1667, 0.3168], ["H", 0.8333, 0.5, 0.3168], ["H", 0.0, 0.8333, 0.3168], ["H", 0.0, 0.3333, 0.3168], ["Si", 0.9973, 0.4968, 0.9984], ["Si", 0.169, 0.8389, 0.9989], ["Si", 0.001, 0.0009, 0.002], ["Si", 0.1639, 0.3304, 0.9973], ["Si", 0.334, 0.6677, 0.9972], ["Si", 0.3372, 0.1693, 0.9981], ["Si", 0.4994, 0.5011, 0.0028], ["Si", 0.6671, 0.834, 0.0022], ["Si", 0.4999, 0.0007, 0.9981], ["Si", 0.6681, 0.3395, 0.0021], ["Si", 0.8342, 0.6681, 0.0012], ["Si", 0.8342, 0.1671, 0.0014], ["C", 0.1668, 0.6674, 0.0107], ["C", 0.336, 0.0025, 0.0121], ["C", 0.1686, 0.1674, 0.0119], ["C", 0.3307, 0.4998, 0.0116], ["C", 0.4996, 0.8337, 0.0119], ["C", 0.4996, 0.3343, 0.0138], ["C", 0.6679, 0.6687, 0.0139], ["C", 0.8337, 0.0007, 0.0142], ["C", 0.6671, 0.1693, 0.0118], ["C", 0.8359, 0.5031, 0.0135], ["C", 1.0, 0.8338, 0.0127], ["C", 0.0005, 0.333, 0.0123], ["Si", 0.167, 0.6667, 0.0498], ["Si", 0.334, 0.0004, 0.0503], ["Si", 0.1675, 0.1671, 0.0504], ["Si", 0.3318, 0.4997, 0.0504], ["Si", 0.4988, 0.833, 0.0505], ["Si", 0.4991, 0.3326, 0.0514], ["Si", 0.667, 0.6672, 0.0517], ["Si", 0.8336, 0.0003, 0.0518], ["Si", 0.6664, 0.167, 0.0508], ["Si", 0.8344, 0.5008, 0.0513], ["Si", 0.0002, 0.833, 0.0511], ["Si", 0.0005, 0.3335, 0.0506], ["C", 0.1667, 0.5, 0.0637], ["C", 0.3333, 0.8333, 0.0637], ["C", 0.1667, 1.0, 0.0637], ["C", 0.3333, 0.3333, 0.0637], ["C", 0.5, 0.6667, 0.0637], ["C", 0.5, 0.1667, 0.0637], ["C", 0.6667, 0.5, 0.0637], ["C", 0.8333, 0.8333, 0.0637], ["C", 0.6667, 1.0, 0.0637], ["C", 0.8333, 0.3333, 0.0637], ["C", 0.0, 0.6667, 0.0637], ["C", 0.0, 0.1667, 0.0637], ["Si", 0.1667, 0.5, 0.102], ["Si", 0.3333, 0.8333, 0.102], ["Si", 0.1667, 1.0, 0.102], ["Si", 0.3333, 0.3333, 0.102], ["Si", 0.5, 0.6667, 0.102], ["Si", 0.5, 0.1667, 0.102], ["Si", 0.6667, 0.5, 0.102], ["Si", 0.8333, 0.8333, 0.102], ["Si", 0.6667, 1.0, 0.102], ["Si", 0.8333, 0.3333, 0.102], ["Si", 0.0, 0.6667, 0.102], ["Si", 0.0, 0.1667, 0.102], ["C", 0.1667, 0.6667, 0.1148], ["C", 0.3333, 0.0, 0.1148], ["C", 0.1667, 0.1667, 0.1148], ["C", 0.3333, 0.5, 0.1148], ["C", 0.5, 0.8333, 0.1148], ["C", 0.5, 0.3333, 0.1148], ["C", 0.6667, 0.6667, 0.1148], ["C", 0.8333, 0.0, 0.1148], ["C", 0.6667, 0.1667, 0.1148], ["C", 0.8333, 0.5, 0.1148], ["C", 0.0, 0.8333, 0.1148], ["C", 0.0, 0.3333, 0.1148], ["Si", 0.1667, 0.6667, 0.1531], ["Si", 0.3333, 0.0, 0.1531], ["Si", 0.1667, 0.1667, 0.1531], ["Si", 0.3333, 0.5, 0.1531], ["Si", 0.5, 0.8333, 0.1531], ["Si", 0.5, 0.3333, 0.1531], ["Si", 0.6667, 0.6667, 0.1531], ["Si", 0.8333, 0.0, 0.1531], ["Si", 0.6667, 0.1667, 0.1531], ["Si", 0.8333, 0.5, 0.1531], ["Si", 0.0, 0.8333, 0.1531], ["Si", 0.0, 0.3333, 0.1531], ["C", 1.0, 0.5, 0.1657], ["C", 0.1667, 0.8333, 0.1657], ["C", 0.0, 0.0, 0.1657], ["C", 0.1667, 0.3333, 0.1657], ["C", 0.3333, 0.6667, 0.1657], ["C", 0.3333, 0.1667, 0.1657], ["C", 0.5, 0.5, 0.1657], ["C", 0.6667, 0.8333, 0.1657], ["C", 0.5, 1.0, 0.1657], ["C", 0.6667, 0.3333, 0.1657], ["C", 0.8333, 0.6667, 0.1657], ["C", 0.8333, 0.1667, 0.1657], ["Si", 1.0, 0.5, 0.2041], ["Si", 0.1667, 0.8333, 0.2041], ["Si", 0.0, 0.0, 0.2041], ["Si", 0.1667, 0.3333, 0.2041], ["Si", 0.3333, 0.6667, 0.2041], ["Si", 0.3333, 0.1667, 0.2041], ["Si", 0.5, 0.5, 0.2041], ["Si", 0.6667, 0.8333, 0.2041], ["Si", 0.5, 1.0, 0.2041], ["Si", 0.6667, 0.3333, 0.2041], ["Si", 0.8333, 0.6667, 0.2041], ["Si", 0.8333, 0.1667, 0.2041], ["C", 0.1667, 0.6667, 0.2169], ["C", 0.3333, 0.0, 0.2169], ["C", 0.1667, 0.1667, 0.2169], ["C", 0.3333, 0.5, 0.2169], ["C", 0.5, 0.8333, 0.2169], ["C", 0.5, 0.3333, 0.2169], ["C", 0.6667, 0.6667, 0.2169], ["C", 0.8333, 0.0, 0.2169], ["C", 0.6667, 0.1667, 0.2169], ["C", 0.8333, 0.5, 0.2169], ["C", 0.0, 0.8333, 0.2169], ["C", 0.0, 0.3333, 0.2169], ["H", 0.1667, 0.6667, 0.2385], ["H", 0.3333, 0.0, 0.2385], ["H", 0.1667, 0.1667, 0.2385], ["H", 0.3333, 0.5, 0.2385], ["H", 0.5, 0.8333, 0.2385], ["H", 0.5, 0.3333, 0.2385], ["H", 0.6667, 0.6667, 0.2385], ["H", 0.8333, 0.0, 0.2385], ["H", 0.6667, 0.1667, 0.2385], ["H", 0.8333, 0.5, 0.2385], ["H", 0.0, 0.8333, 0.2385], ["H", 0.0, 0.3333, 0.2385], ["O", 0.1654, 0.6841, 0.843], ["O", 0.2259, 0.6847, 0.7896], ["Sr", 0.1665, 0.0208, 0.9338], ["O", 0.3708, 0.0475, 0.6384], ["Sr", 0.784, 0.7403, 0.9046], ["O", 0.9799, 0.4801, 0.966], ["Si", 0.5048, 0.0512, 0.7454], ["Sr", 0.0275, 0.4599, 0.8068], ["Sr", 0.2936, 0.1004, 0.7846], ["O", 0.9808, 0.994, 0.5866], ["Sr", 0.1464, 0.0141, 0.6248], ["Si", 0.8372, 0.9878, 0.6005], ["O", 0.7585, 0.9993, 0.8353], ["O", 0.6907, 0.8488, 0.5876], ["O", 0.5181, 0.69, 0.8978], ["Sr", 0.6056, 0.0093, 0.8024], ["Sr", 0.7863, 0.3601, 0.7568], ["O", 0.9649, 0.6228, 0.7432], ["O", 0.0168, 0.3393, 0.6563], ["Sr", 0.1987, 0.6129, 0.6585], ["O", 0.3677, 0.1177, 0.9003], ["Sr", 0.3409, 0.4789, 0.9343], ["O", 0.5022, 0.4757, 0.7079], ["O", 0.4187, 0.4204, 0.8525], ["O", 0.4729, 0.4973, 0.5885], ["O", 0.9151, 0.2472, 0.7784], ["Si", 0.836, 0.9957, 0.9564], ["O", 0.4521, 0.8466, 0.6404], ["O", 0.0048, 0.5225, 0.5864], ["O", 0.1519, 0.5028, 0.9067], ["Si", 0.6638, 0.5098, 0.9564], ["Sr", 0.8962, 0.7421, 0.778], ["O", 0.9685, 0.8153, 0.7071], ["O", 0.6905, 0.8502, 0.9681], ["Sr", 0.2427, 0.7266, 0.7402], ["O", 0.5496, 0.1623, 0.7717], ["O", 0.3399, 0.9386, 0.8185], ["O", 0.1256, 0.1463, 0.6648], ["O", 0.1781, 0.3518, 0.5878], ["Si", 0.6367, 0.5107, 0.6867], ["O", 0.8592, 0.6661, 0.5884], ["O", 0.5226, 0.5115, 0.9694], ["O", 0.0458, 0.7951, 0.9016], ["O", 0.1698, 0.3695, 0.8312], ["O", 0.2693, 0.265, 0.7297], ["Sr", 0.9494, 0.5643, 0.8756], ["Si", 0.081, 0.2631, 0.6767], ["O", 0.7512, 0.6001, 0.8633], ["Sr", 0.7599, 0.2635, 0.6835], ["O", 0.9477, 0.1728, 0.6985], ["Si", 0.3217, 0.4922, 0.6006], ["Sr", 0.8728, 0.9214, 0.6807], ["Sr", 0.4331, 0.6084, 0.7823], ["O", 0.7695, 0.3391, 0.9014], ["O", 0.141, 0.8113, 0.5885], ["Sr", 0.5478, 0.189, 0.9346], ["Sr", 0.6446, 0.7597, 0.8452], ["O", 0.5097, 0.0031, 0.9653], ["Sr", 0.5087, 0.3068, 0.6229], ["Si", 0.0014, 0.6618, 0.601], ["O", 0.0367, 0.0011, 0.7787], ["Sr", 0.3582, 0.1473, 0.6985], ["O", 0.3431, 0.6702, 0.9638], ["Si", 0.2944, 0.322, 0.8303], ["Si", 0.2877, 0.7668, 0.8188], ["O", 0.3513, 0.1806, 0.9655], ["Sr", 0.5812, 0.724, 0.6329], ["Sr", 0.9798, 0.1133, 0.8156], ["O", 0.335, 0.9947, 0.7373], ["O", 0.632, 0.4981, 0.9251], ["Sr", 0.9403, 0.3065, 0.9274], ["O", 0.3389, 0.504, 0.6321], ["O", 0.3738, 0.3581, 0.8004], ["O", 0.6035, 0.1522, 0.7198], ["O", 0.646, 0.1399, 0.638], ["O", 0.8397, 0.134, 0.588], ["O", 0.7823, 0.525, 0.7028], ["Sr", 0.2279, 0.9621, 0.8635], ["O", 0.831, 0.1386, 0.9677], ["O", 0.6787, 0.657, 0.6701], ["Sr", 0.5661, 0.3663, 0.8832], ["O", 0.4948, 0.9971, 0.593], ["O", 0.4271, 0.7452, 0.8254], ["O", 0.2196, 0.1473, 0.8352], ["O", 0.5176, 0.9113, 0.7546], ["Sr", 0.8683, 0.3229, 0.6189], ["Sr", 0.3025, 0.5682, 0.8672], ["O", 0.9784, 0.9949, 0.9681], ["O", 0.1568, 0.324, 0.9646], ["O", 0.8113, 0.653, 0.9671], ["O", 0.6688, 0.3689, 0.9686], ["O", 0.0076, 0.6424, 0.6323], ["O", 0.3169, 0.1673, 0.5897], ["O", 0.6843, 0.3429, 0.5892], ["O", 0.8385, 0.9627, 0.6318], ["O", 0.3284, 0.5448, 0.7365], ["O", 0.1635, 0.8541, 0.9666], ["Si", 0.3328, 0.4261, 0.7173], ["O", 0.8341, 0.4959, 0.7971], ["Sr", 0.6327, 0.4703, 0.8184], ["Sr", 0.5292, 0.8481, 0.9316], ["Sr", 0.018, 0.1555, 0.7465], ["O", 0.3291, 0.6389, 0.5877], ["O", 0.8276, 0.9915, 0.9243], ["O", 0.2291, 0.4049, 0.69], ["Sr", 0.1256, 0.6704, 0.9371], ["Si", 0.9535, 0.6586, 0.7114], ["Si", 0.4896, 0.0026, 0.6286], ["O", 0.5821, 0.3609, 0.6697], ["O", 0.0778, 0.6392, 0.6962], ["O", 0.6673, 0.6821, 0.7989]]}, "definitions": "The barrier for holes is the channel's valence edge less the insulator's, and that for electrons is the insulator's conduction edge less the channel's. By our own rule, the glass's valence edge passes over one filled level for every 20 anions, which in oxides usually puts it 0.2 to 0.7 eV under the highest, and with nitrogen can put it further. Its conduction edge passes over up to as many empty levels that are spread over fewer than ten atoms.", "run_times": ["r²SCAN and HSE06 on the channel's crystal (8 atoms): 8 s on 16 vCPUs (Intel Xeon).", "melt, quench and vibrations of the glass with PET-MAD, 6 runs (106 atoms): 1,825 to 1,887 s each on 4 vCPUs (AMD EPYC).", "r²SCAN relaxation of the glass in the DFT code, 6 runs (106 atoms): 138 to 912 s each on 16 vCPUs (AMD EPYC, Intel Xeon).", "levels of the glass in the DFT code, once with HSE06 and twice with dielectric-dependent PBE0, 6 runs (106 atoms): 237 to 476 s each on 16 vCPUs (AMD EPYC, Intel Xeon).", "melt and quench of the insulator on the channel with PET-MAD, 10 runs (279 atoms): 825 to 1,529 s each on 16 vCPUs (AMD EPYC, Intel Xeon).", "r²SCAN relaxation of the stack in the DFT code, 10 runs (375 atoms): 237 to 574 s each on 16 vCPUs (Intel Xeon)."]}